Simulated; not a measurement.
{"formula": "RbMnTiCl6", "space_group": "C2/c", "property": "refractive index and optical absorption", "method": {"name": "r²SCAN+U+rVV10 by independent particles, moved to HSE06's gap, without excitons, local fields, phonons or spin–orbit coupling", "program": "dft", "known_error": "We have no test on magnets, and in our tests on 54 other crystals with direct gaps over 1.2 eV, it missed the refractive index measured below the gap by 3% on average."}, "notes": ["In a magnet one shift for all transitions is crude, and those within an ion's own shell, which colour many such crystals, are missing.", "The onsets share the error of HSE06's gap. In our tests on 44 magnetic insulators of 3d metals, HSE06 missed the measured gap, mostly an edge of absorption, by 0.7 eV on average, and was usually too wide.", "Coordinates of k are in the reciprocal axes of the conventional cell.", "The remaining notes are on the crystal's structure and ground state.", "The crystal's structure is within 0.1 Å of space group P-31c.", "In our tests on five chlorides and bromides, the gap in r²SCAN with a U was up to 1.5 eV too narrow.", "r²SCAN+U+rVV10 can choose the wrong magnetic order, or give one to a crystal that really has none.", "With a U, an order of the d orbitals can distort a crystal far more than it really does."], "caution": "Some of these results are doubtful; see the notes after them.", "structure": {"cell": {"a": 6.483, "b": 11.2, "c": 14.295, "beta": 90.27}, "sites": [["Rb", "4a", 0, 0, 0], ["Mn", "4e", 0, 0.3297, 0.25], ["Ti", "4e", 0, 0.6663, 0.25], ["Cl", "8f", 0.1299, 0.4957, 0.8477], ["Cl", "8f", 0.1763, 0.1884, 0.8481], ["Cl", "8f", 0.195, 0.1838, 0.3506]], "relaxed_in": "r²SCAN+U+rVV10 (U = 1.7 eV on Mn and 1.4 eV on Ti)", "starting_structure": "a calculated one from the Alexandria database"}, "values": {"refractive_index_at_long_wavelengths": 1.71, "electronic_permittivity": 2.93, "refractive_index_at_589_nm": 1.75, "refractive_index_at_589_nm_by_polarisation": {"at 24° from c": 1.73, "at 25° from a": 1.75, "along b": 1.76}, "birefringence_at_long_wavelengths": 0.024, "birefringence_at_589_nm": 0.032, "abbe_number": null, "onset_of_direct_absorption_at_1_per_μm_eV": 2.99, "onset_above_band_gap_eV": 0.26, "onset_of_direct_absorption_at_10_per_μm_eV": 4.83, "direct_absorption_at_589_nm_per_μm": 0, "efficiency_of_an_ideal_solar_cell_0.5_μm_thick_by_direct_absorption_percent": 2.4}, "ground_state": {"method": "r²SCAN+U+rVV10", "program": "dft", "energy_above_hull_meV_per_atom": 22, "magnetic_order": "ferromagnetic", "kind_of_order_is_decided_in_this_method": false}, "notes_on_the_results": {"notes": ["Every transition is moved up by 1.01 eV, which makes the least direct gap 2.74 eV, as in HSE06. That is also its band gap.", "The transition across r²SCAN+U+rVV10's least direct gap, at a point near k = (0.49, 0.11, 0.34), is forbidden or nearly so: its Kane energy 2|p|²/m is under 0.01 eV. No transition at that point up to 3.0 eV higher has a mean Kane energy of 1 eV.", "Some polarisation reaches 1 per μm at 2.91 eV, but from 3.05 to 3.64 eV none does, and only at 3.72 eV do they all. The first polarisation lies along b and the last at 11° from c, 90° apart. In between, the strongest absorption falls back to 0.00 per μm, at 3.31 eV.", "Up to 10 eV, the mean ε₂, smoothed by 0.1 eV, has peaks of 0.34 at 3.8 eV, 1.2 at 6.1 eV, 2.8 at 7.0 eV and 2.4 at 8.5 eV.", "The mean index rises by 0.0293 from 656 to 486 nm, for an Abbe number of 25.5, which doesn't count, since the crystal absorbs at or near those wavelengths.", "Sunlight (AM1.5G) offers 3.7 mA/cm² above the band gap of 2.74 eV, of which a film 500 nm thick on a mirror, with no reflection at its front, absorbs 1.1. With only the radiative loss of a perfect absorber with that gap, a film's efficiency would be 2.4%.", "A weaker band lies below the main absorption, and the onset at 1 per μm may be either's.", "The remaining notes are on the crystal's structure and ground state.", "The crystal's relaxation began in space group P-31c with 18 atoms in the primitive cell, and didn't keep that symmetry.", "The magnetic order is undecided, since the lowest states are too close to rank with confidence."]}, "run_times": {"this_property": ["HSE06 single point with band energies (18 atoms, 24 k-points, bands at 4 k-points, spin-polarised): 89 s on 32 vCPUs (Intel Xeon).", "r²SCAN+U+rVV10 single point with independent-particle optics (18 atoms, 96 k-points, 48-point k-mesh for the optics, 196 bands, k·p interpolation between the k-points, spin-polarised): 88 s on 16 vCPUs (Intel Xeon).", "r²SCAN+U+rVV10 single point with independent-particle optics (18 atoms, 96 k-points, 1 k-point for the optics, 54 empty bands, spin-polarised): 1.9 min on 16 vCPUs (Intel Xeon).", "Together these used 1.7 vCPU-hours."]}}